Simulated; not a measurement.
{"formula": "Ru2HfGa", "space_group": "P4/mmm", "property": "plasma frequency and Fermi velocity", "method": {"name": "r²SCAN", "program": "The DFT code and BoltzTraP2 26.3.1", "known_error": "In our tests on 28 metals, its plasma frequencies missed the measured ones by 13% in the median and were mostly too high, most of all in the magnets Fe and FeSn, at 1.7 and 2.6 times the measured."}, "notes": ["BoltzTraP2 interpolated the bands from 308 irreducible k-points. The sums over the Fermi surface are at 300 K, without spin–orbit coupling. The plasma frequency is Drude's, unscreened. All electrons are taken to have one mean free path λ, which isn't calculated. Correlations that make electrons heavier are left out."], "values": {"plasma_frequency_eV": 4.99, "rms_fermi_velocity_1e5_m_per_s": 5.4, "resistivity_times_mean_free_path_1e-16_ohm_m2": 11.3, "lowest_plasma_frequency_eV": 4.5, "highest_plasma_frequency_eV": 5.84, "resistivity_times_mean_free_path_along_best_axis_1e-16_ohm_m2": 8.93, "resistivity_times_mean_free_path_along_worst_axis_1e-16_ohm_m2": 13.1}, "structure": {"cell": {"a": 4.341, "c": 3.203}, "sites": [["Ru", "2e", 0, 0.5, 0.5], ["Hf", "1a", 0, 0, 0], ["Ga", "1c", 0.5, 0.5, 0]], "relaxed_in": "r²SCAN", "starting_structure": "a calculated one from the Open Quantum Materials Database"}, "ground_state": {"method": "r²SCAN", "program": "dft", "energy_above_hull_meV_per_atom": 9, "magnetic_order": "none"}, "notes_on_the_results": {"notes": ["The plasma frequency is 4.50 eV in the ab plane and 5.84 along c, with a root mean square of 4.99. On their own k-mesh, these sums have 0.49 states per eV and atom at the Fermi level.", "The resistivity times λ is 13.1 × 10⁻¹⁶ Ω m² in the ab plane and 8.93 along c, with a harmonic mean of 11.3."]}, "run_times": {"this_property": ["r²SCAN single point with band energies, 3 runs (4 atoms, 700 k-points): from 8 s (bands at 125 k-points) to 10 s (bands at 320 k-points) on 4 vCPUs (AMD EPYC), summing to 27 s.", "BoltzTraP2, band interpolation and Boltzmann transport, 2 runs (4 atoms, 5 bands): 8 s (125 irreducible k-points) and 8 s (308 irreducible k-points) on 4 vCPUs (Intel Xeon).", "Together these used 2.9 vCPU-minutes."]}}